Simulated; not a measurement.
{"formula": "Sr5(PO4)3F", "space_group": "P6_3/m", "property": "core-level binding energy in X-ray photoemission", "of": {"line": "F 1s"}, "method": {"name": "HSE06 without the valence electrons' spin–orbit coupling, with a core electron taken out of one atom in a supercell of 84 atoms, and the valence electrons relaxed (ΔSCF)", "program": "dft", "known_error": "In our tests without moments, this calculation in HSE06 missed 25 measured lines of B to Ti by 0.45 eV on average, mostly on the low side."}, "notes": ["The hole leaves the supercell charged. The DFT code adds 0.66 eV for its periodic images, with the electrons' permittivity of 2.7 that it gives in r²SCAN.", "Counted from the valence band's top, an energy tells as much of that top as of the atom's charge, and a spectrum that is counted from the Fermi level would lie higher.", "The energies are the calculation's own, with no measured line to set their scale. In the supercell, the DFT code's search for a lower state of the electrons was off. Satellites, vibrations and surfaces are left out.", "The remaining notes are on the crystal's structure and ground state.", "The gap in r²SCAN is typically 20 to 30% too narrow, by our tests."], "structure": {"cell": {"a": 9.725, "c": 7.299}, "sites": [["Sr", "4f", "1/3", "2/3", -0.0003], ["Sr", "6h", 0.0143, 0.2545, 0.25], ["P", "6h", 0.4001, 0.3679, 0.25], ["O", "6h", 0.1494, 0.6688, 0.25], ["O", "6h", 0.5362, 0.1197, 0.25], ["O", "12i", 0.0845, 0.3448, 0.5789], ["F", "2a", 0, 0, 0.25]], "relaxed_in": "r²SCAN", "starting_structure": "a measured one from the Crystallography Open Database"}, "values": {"binding_energy_from_the_valence_band_top_eV": 680.57, "counted_from": "the valence band's top"}, "ground_state": {"method": "r²SCAN", "program": "dft", "energy_above_hull_meV_per_atom": 0, "magnetic_order": "none"}, "notes_on_the_results": {"notes": ["The same calculation in plain r²SCAN gives 682.30 eV. Part of that difference is the core's own, and alike in all of the element's crystals."]}, "run_times": {"this_property": ["HSE06 single point (42 atoms, 16 k-points): 46 s on 16 vCPUs (AMD EPYC).", "r²SCAN DFPT permittivity and Born charges with their ground state (42 atoms, 36 k-points, further k-points of its own for the field's response): 39 s on 16 vCPUs (AMD EPYC).", "pydefect, image-charge correction: 2 s on 4 vCPUs (AMD EPYC).", "HSE06 ΔSCF core-level binding energy from a ground state and a spin-polarised core-hole run (84 atoms, 2×2×2 k-mesh): 25 min on 32 vCPUs (AMD EPYC).", "r²SCAN single point (42 atoms, 16 k-points): 18 s on 4 vCPUs (AMD EPYC).", "r²SCAN ΔSCF core-level binding energy from a ground state and a spin-polarised core-hole run (84 atoms, 2×2×2 k-mesh): 79 s on 16 vCPUs (AMD EPYC).", "Together these used 14 vCPU-hours."]}}